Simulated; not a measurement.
{"formula": "Ba5V5O14", "space_group": "P-3m1", "property": "magnetic ground state among collinear orders", "method": {"name": "r²SCAN", "program": "dft", "known_error": "On insulators without a U in our tests, it told rightly whether a magnet has a net moment or is an antiferromagnet in 124 of 135, missed measured ordered moments by 0.4 μB on average, and gave an order to 9 of 22 that really have none."}, "notes": ["The moments are spins alone, and a site's is that within a sphere whose radius is about 0.4 of its atom's shortest bond.", "A label such as V1 counts that element's sites, in the structure's order."], "caution": "Some of these results are doubtful; see the notes after them.", "values": {"magnetic_order": "ferrimagnetic", "kind_of_order_is_decided_in_this_method": true, "net_moment_μB_per_formula_unit": 1.0, "magnetisation_T": 0.034, "site_moments_μB": {"V1": 0.91, "V2": [1.58, -1.66], "V3": [0.33, -0.4]}, "list_of_orders": [{"order": "spins opposed in none of the V1–V2 pairs at 2.55 Å, 1/3 of the V2–V3 pairs at 3.82 Å and 1/3 of the V3–V3 pairs at 4.61 Å", "energy_meV_per_magnetic_atom": -3.8}, {"order": "spins opposed in none of the V1–V2 pairs at 2.55 Å, 1/3 of the V2–V3 pairs at 3.82 Å and 2/3 of the V3–V3 pairs at 4.61 Å", "energy_meV_per_magnetic_atom": -3.7}, {"order": "parallel spins", "energy_meV_per_magnetic_atom": 0}, {"order": "the ground state's order (spins opposed in half of the V1–V2 pairs at 2.55 Å, none of the V2–V3 pairs at 3.82 Å and all of the V3–V3 pairs at 4.61 Å)", "energy_meV_per_magnetic_atom": 13.8}]}, "structure": {"cell": {"a": 5.78, "c": 12.003}, "sites": [["Ba", "1a", 0, 0, 0], ["Ba", "2d", "1/3", "2/3", 0.237], ["Ba", "2d", "1/3", "2/3", 0.571], ["V", "1b", 0, 0, 0.5], ["V", "2c", 0, 0, 0.2901], ["V", "2d", "1/3", "2/3", 0.8669], ["O", "2d", "1/3", "2/3", 0.0078], ["O", "6i", 0.1527, 0.8473, 0.397], ["O", "6i", 0.1691, 0.8309, 0.8131]], "relaxed_in": "r²SCAN", "starting_structure": "a calculated one from the Materials Project"}, "ground_state": {"method": "r²SCAN", "program": "dft", "energy_above_hull_meV_per_atom": 0}, "notes_on_the_results": {"notes": ["By their coarse meshes of k-points, the list's energies can be several meV off.", "In r²SCAN+U the crystal comes out ferromagnetic instead.", "Learned potentials relaxed some other structures of this formula and put them higher, and DFT didn't calculate them, so one may still be lower.", "Spins are opposed in half of the V1–V2 pairs at 2.52 Å. The pairs that O bridges at over 140° are V–O–V at 3.83 Å (165°), all parallel.", "This is the lowest state found from 22 collinear starts. The list's distances and energies, per V, are from rougher runs with fewer k-points, on the structure to which parallel spins first relaxed. With the two compared states relaxed and with the full k-points, this state lies 4.9 meV per V below parallel spins. The order that is lowest in the list ends 7.5 meV per V above this one. The list leaves out further states, from 0.0 up.", "Parallel spins gain 14.1 meV per V by a distortion that changes the crystal's symmetry, to which an opposed order led, and the comparison allows for that.", "A distortion to a lower symmetry strains the crystal by up to 0.3% and shifts atoms by up to 0.03 Å, which is averaged out in the structure that is given. Before that averaging, V1 has 6 O (4 at 1.95, 1 at 1.99 and 1 at 2.00 Å); half of V2 has 6 O at 1.97 to 2.11 Å and half has 6 O at 2.00 to 2.10 Å.", "Without a U, the gap in r²SCAN of a compound with moments on an open d shell can be several times too narrow."]}}